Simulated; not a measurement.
{"step": "RhCl3* → RhCl2* + Cl*", "face": "Rh(111)", "about": "Part of a network of reactions for the thermal atomic layer deposition of Rh on itself. The slab was cut from the crystal at rev-vdW-DF2's lattice (a = 3.811 Å), and is 6.6 Å thick, with its lowest 50% of atoms held. In rev-vdW-DF2's tests of this slab with Cl, CO and an adatom, a finer k-mesh than the energies' moved an energy of adsorption by up to 0.01 eV (0.6%), a wider cell (where the site was the same) by 0.04 eV (2.1%), and more held layers by 0.06 eV (3.0%), where the percentages are of those energies' mean size. The clean slab has no moment in rev-vdW-DF2, but r²SCAN+rVV10 has a magnetic state that is 3 meV an atom lower, which isn't used.", "method": "Plane-wave PAW DFT in our DFT code. rev-vdW-DF2 made the structures and vibrations, from starts that learned potentials proposed, and r²SCAN+rVV10, optB88-vdW and RPBE are single points on those structures. optB88-vdW is close kin to rev-vdW-DF2, so their agreement shows little, and RPBE has no dispersion, so it binds large fragments too weakly. A star marks what is adsorbed. Each fragment is alone in its cell on a clean face, where a film that grows is crowded and rough. Energies are electronic, with no zero-point energy unless they say so. The slab is Rh64, with its lowest 32 atoms held, in a cell of 1.01 nm² by 22.5 Å, with a dipole correction. Its k-mesh is 2×2 shifted for structures and 3×3 shifted for energies, which are extrapolated from a Gaussian smearing of 0.2 eV. Each energy had a search for lower electronic states. rev-vdW-DF2's also tested for a magnet, and the other methods have spin only where it found one. Wavenumbers are with the slab held still, so by the reduced mass the stretch of a bond to one of its atoms is too low, by up to about half where that atom is much the lighter. Reactants and products are each at their lowest found, and apart, from runs that aren't among those timed here. For a metal complex that any cycle doses, a whole silane, H2, O2, O3 and N2O, that is only among the forms in which it lands from the gas. Free molecules and solids were relaxed in rev-vdW-DF2 too, in cells and meshes of their own, and each method has one cutoff for them and the slab. Atoms count as bonded within 1.22 times the sum of their covalent radii plus 0.1 Å, and hollows of different stacking aren't told apart.", "search": "The learned potential PET-MAD began 18 scans and 40 guesses with the bonds half made, and refined the lowest, which it also tried at 24 other places. Another learned potential climbed from 32 copies of the lowest tops. DFT tried 4 of the lowest paths, and a lower one may exist. Moves between sites and conformers are taken to be faster than the step. One calculator jumped between all these structures, which is the likely cause of any warning on its trajectory's energy.", "known_errors": ["Against 15 barriers of small molecules on Ru, Rh, Ir and NiAl, derived from measurements (three are those of functionals that match molecular beams, one of them RPBE), the mean absolute error was 0.41 eV (46% of the mean size) in rev-vdW-DF2, 0.50 (55%) in r²SCAN+rVV10, 0.35 (39%) in optB88-vdW and 0.16 (18%) in RPBE. On average rev-vdW-DF2 put the 7 from the gas 0.56 eV (77%) too low, the 5 splittings on the surface 0.29 eV (31%) too low and the 3 recombinations 0.28 eV (22%) too high. In rev-vdW-DF2, 29 differences between them of over 0.2 eV (0.87 on average) were 58% off, and 86% had the right sign. So rev-vdW-DF2 missed our pass mark (0.2 eV and 25%, with differences under 50% off and 85% right in sign). RPBE met it. Trends between faces are barely tested. No measured case had a halogen, a precursor or a large ligand, or was on Mo or a silicide.", "In all 26 whole reactions that were checked against tabulated enthalpies (of metal halides, carbonyls and RuO₄), all four methods put the way from the gaseous precursor to the film too far uphill, by a mean 1.6 to 1.9 eV a molecule (47% to 57% of the mean size). Their spread doesn't show this error, and how it's shared among the steps is unknown.", "A random 162 steps were searched again on PET-MAD alone, about three times as hard and from another seed. In rev-vdW-DF2 its top was over 0.1 eV lower (about 14% of a typical barrier) in 24, and that much higher in 11. Only 10 of the lower ones were converged saddles that lead to the products, and those were at most 0.5 eV lower.", "As a test of the program alone, VASP made r²SCAN+rVV10 single points on the same structures for 1099 steps of smaller fragments without spin. Its barriers differed from our DFT code's by a mean 0.004 eV (0.6% of their mean size), and by at most 0.03."], "outcome": "The top is a saddle that was converged on DFT's forces, with a negative curvature along its mode. DFT relaxations from its two sides gave the structures before and after it. Those could stop at 0.05 eV/Å, so either may be a shelf and no true minimum. The saddle's mode hardly changes the reacting Rh–Cl distance, so it's mainly another motion, such as a turn, a slide or an approach to the slab.", "top_above_the_reactants_eV": {"rev-vdW-DF2": 0.36, "r²SCAN+rVV10": 0.28, "optB88-vdW": 0.37, "RPBE": 0.42, "range": "0.14 eV, 39% of their mean size (0.09 eV without RPBE)"}, "top_above_the_free_molecule_eV": {"rev-vdW-DF2": -4.56, "r²SCAN+rVV10": -5.04, "optB88-vdW": -4.51, "RPBE": -2.68, "range": "2.36 eV, 56% of their mean size (0.53 eV without RPBE)", "signs": "agree"}, "reaction_energy_eV": {"rev-vdW-DF2": -0.32, "r²SCAN+rVV10": -0.42, "optB88-vdW": -0.25, "RPBE": -0.26, "range": "0.17 eV, 54% of their mean size (0.17 eV without RPBE)", "signs": "agree"}, "rates": {"about": "By transition-state theory, at kT/h over the highest in free energy of the top and the two sides, with no tunnelling, diffusion or count of equivalent paths. Where two fragments meet, a constant is per site, and is to be multiplied by both coverages. The adsorbate's atoms vibrate harmonically on a rigid slab, with imaginary modes and those under 50 cm⁻¹ raised to that, which understates the entropy of what is loosely bound.", "°C": [200, 300, 400], "forward": {"rev-vdW-DF2_zero_point_change_to_the_top_eV": 0.01, "rev-vdW-DF2_prefactor_over_the_top_at_300_°C_per_s": "3.8e+11", "log10_rate_constant_per_s": {"rev-vdW-DF2": [7.6, 8.3, 8.8], "r²SCAN+rVV10": [8.5, 9.1, 9.4], "optB88-vdW": [7.6, 8.2, 8.7], "RPBE": [7.0, 7.8, 8.4], "range": [1.5, 1.3, 1.0], "range_without_RPBE": [0.9, 0.9, 0.7]}}, "backward": {"rev-vdW-DF2_zero_point_change_to_the_top_eV": 0.0, "rev-vdW-DF2_prefactor_over_the_top_at_300_°C_per_s": "1.6e+12", "log10_rate_constant_per_s": {"rev-vdW-DF2": [4.9, 6.2, 7.1], "r²SCAN+rVV10": [4.8, 6.1, 7.0], "optB88-vdW": [5.6, 6.7, 7.5], "RPBE": [5.0, 6.2, 7.1], "range": [0.8, 0.6, 0.5], "range_without_RPBE": [0.8, 0.6, 0.5]}}, "from_the_gas": {"about": "Of an ideal gas that is trapped at every collision, and then either leaves or takes this step, on 15 sites a nm².", "collisions_per_site_and_s_at_10_Pa": [5600.0, 5100.0, 4700.0], "log10_chance_per_collision": {"rev-vdW-DF2": [0.0, 0.0, 0.0], "r²SCAN+rVV10": [0.0, 0.0, 0.0], "optB88-vdW": [0.0, 0.0, 0.0], "RPBE": [0.0, 0.0, 0.0], "range": [0.0, 0.0, 0.0], "range_without_RPBE": [0.0, 0.0, 0.0]}}}, "in_rev-vdW-DF2": {"apart": {"RhCl3*": "Rh to 3 Rh; Cl to 1 Rh (×3)", "RhCl2*": "Rh to 3 Rh; Cl to 2 Rh; Cl to 1 Rh", "Cl*": "Cl to 3 Rh"}, "along_the_path": {"before": {"eV_against_the_top_on_the_structures_mesh": -0.01, "parting_Rh1–Cl3_Å": 2.38, "bonded": "Rh to 1 Rh; Cl to 2 Rh (×2); Cl to 1 Rh"}, "top": {"eV_against_the_top_on_the_structures_mesh": 0.0, "parting_Rh1–Cl3_Å": 2.4, "bonded": "Rh to 1 Rh; Cl to 2 Rh; Cl to 1 Rh (×2)"}, "after": {"eV_against_the_top_on_the_structures_mesh": -0.71, "parting_Rh1–Cl3_Å": 4.42, "bonded": "Rh to 3 Rh; Cl to 2 Rh; Cl to 3 Rh; Cl to 1 Rh"}}, "at_the_top": {"bonds_to_the_slab_Å": {"Rh1–Rh(s)": [2.42], "Cl2–Rh(s)": [2.42, 2.54], "Cl3–Rh(s)": [2.37], "Cl4–Rh(s)": [2.39]}, "own_bonds_Å": {"Rh1–Cl2": 2.33, "Rh1–Cl3": 2.4, "Rh1–Cl4": 2.32}, "bader_charge_e": -0.67, "bader_charges_e": {"Rh1": 0.45, "Cl2": -0.37, "Cl3": -0.37, "Cl4": -0.38}, "work_function_eV": {"clean": 5.43, "with_it": 5.24}, "d_band_centre_of_the_bonded_atoms_when_clean_eV": -1.77, "largest_move_of_a_slab_atom_Å": 0.11, "wavenumbers_cm-1": "29i 47 59 113 132 163 194 201 209 219 250 271", "structure_Å": "Rh1 0.00 0.00 2.30; Cl2 0.11 -2.32 2.11; Cl3 2.39 0.15 2.40; Cl4 -0.20 2.31 2.24; Rh(s) 0.21 0.10 -0.11; Rh(s) 1.57 -2.28 0.03; Rh(s) -1.16 -2.25 0.05; Rh(s) 2.92 0.09 0.09; Rh(s) -1.16 2.45 0.06"}}, "doubts": ["Some of these results are doubtful; see the notes after them."], "notes_on_the_results": {"doubts": ["On PET-MAD the molecule broke as it landed in 87 of 112 tries, so it probably also has a faster way to split than this one."]}, "run_times": ["a search for a fragment's poses with the learned potential PET-MAD (68 atoms): 788 s on 16 vCPUs (AMD EPYC).", "a search for a step's saddles with the learned potential PET-MAD (68 atoms): 606 s on 16 vCPUs (AMD EPYC).", "rev-vdW-DF2 search for a saddle and its ends in our DFT code, with the learned potential PET-MAD choosing the steps (68 atoms): 1,337 s on 16 vCPUs (AMD EPYC).", "rev-vdW-DF2 relaxation of a slab in our DFT code (64 atoms): 27 s on 16 vCPUs (AMD EPYC).", "rev-vdW-DF2 single point on a slab in our DFT code, with a search for lower electronic states, 3 runs (64 to 68 atoms): 21 to 378 s each on 16 vCPUs (AMD EPYC).", "r²SCAN+rVV10 single point on a slab in our DFT code, with a search for lower electronic states, 2 runs (64 to 68 atoms): 103 to 163 s each on 16 vCPUs (AMD EPYC).", "optB88-vdW single point on a slab in our DFT code, with a search for lower electronic states, 2 runs (64 to 68 atoms): 43 to 66 s each on 16 vCPUs (AMD EPYC).", "RPBE single point on a slab in our DFT code, with a search for lower electronic states, 2 runs (64 to 68 atoms): 26 to 35 s each on 16 vCPUs (AMD EPYC).", "searches for saddles and their ends with a learned potential, and not DFT (68 atoms): 24 s on one shared H100.", "rev-vdW-DF2 force constants of an adsorbate by finite differences in our DFT code (68 atoms): 357 s on 16 vCPUs (AMD EPYC)."]}